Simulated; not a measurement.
{"formula": "TiFe2Zn", "space_group": "P4/mmm", "property": "optical response and colour of a metal", "method": {"name": "r²SCAN", "program": "dft", "known_error": "In our tests on 21 metals, its reflectance near 633 nm missed the measured one by 4 percentage points in the median, but by 19 to 28 in copper, TiN and AuAl₂, and in an earlier test by 38 in VN."}, "notes": ["The spectrum is that of independent particles, without local fields or spin–orbit coupling. The free electrons' damping isn't calculated, but taken as 0.1 eV. The transitions between bands are smeared by 0.1 eV, and their lifetimes, which would smooth peaks and dips, are left out.", "A reflectance is a flat surface's at normal incidence, and the colour is that of its mirror reflection in daylight. They and ε are means over polarisations. The film is free-standing and has that mean ε, and the sunlight is AM1.5G. The sphere is far smaller than the wavelength, and a value for a range is a mean over photon energy. The dip is the lowest clear local minimum from 390 to 750 nm, and its place is only rough.", "These are the figures of the magnetic order that is given, and can change much with that order. The plasma energy and colour can be far off if the moments are false.", "The lowest plasmon is taken as the first energy at which ε₁ rises through zero with an ε₂ under 2, or under 5 if that zero is sharp. The strongest peak of energy loss can lie far higher. Over 8 eV ε₁ often grazes zero, so the plasmon can be many eV wide, and another zero could have counted. Its energy hasn't been tested against measurement.", "The remaining notes are on the crystal's structure and ground state.", "r²SCAN puts the magnetic metals Cr, Fe and Co too low in energy beside many of their compounds, so one that has been made can seem unstable, most of all where that element is among its competing phases.", "r²SCAN can give a metal moments that are too large, or that the real one lacks, and can choose the wrong order."], "values": {"unscreened_plasma_energy_of_free_electrons_eV": 4.55, "least_unscreened_plasma_energy_over_polarisations_eV": 4.02, "polarisation_of_plasmon_and_onset": "along c", "lowest_plasmon_eV": 15.5, "interband_onset_eV": null, "reflectance_percent": {"450 nm": 51, "550 nm": 58, "633 nm": 57, "650 nm": 57}, "permittivity_at_633_nm": {"ε1": 0.16, "ε2": 25}, "dip_in_reflectance": {"wavelength_nm": 450, "reflectance_percent": 51}, "interband_ε2": {"0.5 eV": 53, "0.75 eV": 42, "1 eV": 35, "1.25 eV": 32, "1.5 eV": 28, "2 eV": 24, "3 eV": 17, "5 eV": 5.3}, "colour_CIELAB": {"L*": 80, "a*": -3, "b*": 5, "C*": 6}, "sunlight_absorbed_by_an_opaque_piece_percent": 40, "daylight_through_a_10_nm_film_percent": 19, "width_of_hyperbolic_range_eV": 0.0, "absorption_of_a_small_sphere_in_water_um2_per_um3": {"400 to 700 nm": 14, "700 to 1350 nm": 4.7}, "mean_interband_ε2_from_800_to_2500_nm": 37}, "structure": {"cell": {"a": 3.805, "c": 3.579}, "sites": [["Ti", "1a", 0, 0, 0], ["Fe", "2e", 0, 0.5, 0.5], ["Zn", "1c", 0.5, 0.5, 0]], "relaxed_in": "r²SCAN", "starting_structure": "a calculated one from the Alexandria database"}, "ground_state": {"method": "r²SCAN", "program": "dft", "energy_above_hull_meV_per_atom": 135, "magnetic_order": "ferrimagnetic"}, "notes_on_the_results": {"notes": ["The free electrons' plasma energy is 4.55 eV (4.0 across c and 5.4 along c). The plasmon is given for light polarised along c, where the crystal conducts best. That polarisation's ε₁ first rises through zero at 2.68 eV, but with an ε₂ of 16 that is too damped to count as a plasmon. The lowest zero that is sharp, or has little loss, is the plasmon at 15.50 eV.", "For light polarised along c, the ε₂ of the transitions between bands is already over 1 at 0.3 eV, the lowest energy that is looked at, so no onset is given. A clear window, in which it stays under 1 just above the plasmon, is looked for only where the plasmon lies under 5 eV.", "At 633 nm, by axis, ε is 2.2 + 26i across c and −3.8 + 21i along c.", "The absorption of a small sphere of it in water has no strong, clear peak between 0.5 and 5 eV, but rises to 93 μm² per μm³ by 5 eV. The sphere's plasmon needs ε₁ near −3.5 and a small ε₂.", "From 1.59 eV to 2.08 eV, ε₁ is negative for one polarisation and positive for another, and that is the widest of several such stretches. But to count as hyperbolic it has to be larger in size than ε₂ in both, and no such range is 0.05 eV wide. Within that stretch it comes nearest at 1.84 eV, where ε is 2.7 + 25i across c and −3.9 + 25i along c."]}, "run_times": {"this_property": ["r²SCAN single point with independent-particle optics (4 atoms, 4,056 k-points, 2,028-point k-mesh for the optics, 64 bands, k·p interpolation between the k-points, spin-polarised): 2.8 min on 4 vCPUs (Intel Xeon)."]}}